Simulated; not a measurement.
{"formula": "TlAgPuTe3", "space_group": "Cmcm", "property": "altermagnetism and spin splitting", "method": {"name": "r²SCAN+rVV10", "program": "dft", "known_error": "Its classing of a given order agreed with a second analysis for all 137 antiferromagnets in our tests, so it is as sure as the calculated order and structure."}, "notes": ["In the calculated order, spins are opposed in all of the Pu–Pu pairs at 4.42 Å and in none at 5.70 Å. The real crystal's pattern can be another.", "The values leave out spin–orbit coupling.", "The remaining notes are on the crystal's structure and ground state.", "A partly filled 5f shell has several states in r²SCAN, and a calculation can end in one that is up to 0.1 eV per atom above the lowest, with another gap and another ranking of the magnetic orders.", "The moments on plutonium are the spins alone, without the orbital moment, which opposes the spin and is usually as large or larger. The real moments on plutonium, and their order, may be quite different, or they may vanish. With five 5f electrons plutonium's real moment is about 1 μB at most, and with six it is zero, so a larger spin here doesn't mean a larger real moment.", "r²SCAN+rVV10 can choose the wrong magnetic order, or give one to a crystal that really has none."], "caution": "The crystal's structure or ground state is in some doubt; see the notes after the results.", "values": {"is_altermagnet": false, "largest_spin_moment_within_a_sphere_μB": 4.64, "best_other_order_less_best_altermagnet_meV_per_magnetic_atom": -13}, "structure": {"cell": {"a": 4.422, "b": 14.91, "c": 11.4}, "sites": [["Tl", "4c", 0, 0.2415, 0.25], ["Ag", "4c", 0, 0.5372, 0.25], ["Pu", "4a", 0, 0, 0], ["Te", "4c", 0, 0.9215, 0.25], ["Te", "8f", 0, 0.3612, 0.5473]], "relaxed_in": "r²SCAN+rVV10", "starting_structure": "a calculated one from the Alexandria database"}, "ground_state": {"method": "r²SCAN+rVV10", "program": "dft", "energy_above_hull_meV_per_atom": 22, "magnetic_order": "antiferromagnetic"}, "notes_on_the_results": {"notes": ["It isn't an altermagnet, since a translation takes one spin's atoms to the other's, which makes the two spins' bands the same at every k-point. Of the orders that were searched, the best altermagnet lies 13 meV per Pu higher. That compares the best order of each sort on the structure and k-points of the search's rougher runs, and so leaves out what each gains by relaxing.", "The remaining notes are on the crystal's structure and ground state.", "In its magnetic order, a distortion strains the crystal by up to 0.3% and shifts atoms by up to 0.07 Å, which is averaged out in the structure that is given.", "The ground state's band edges weren't searched for again with spin–orbit coupling, so its gap with that may be too wide.", "In r²SCAN+rVV10, a gap as narrow as this crystal's is often half the real one, or less."]}}